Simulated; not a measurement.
{"property": "binding energies and charge levels of a defect pair", "host": "zinc-blende GaAs", "formula": "GaAs", "space_group": "F-43m", "defect": "Ga on a site of As next to Se on a site of As", "symbol": "Ga_As–Se_As", "method": "The defects' values and the gaps are calculated by DFT, and not measured. The main ones are the hybrid HSE06's, with r²SCAN's beside them where those were obtained. The program is the DFT code, a plane-wave PAW code, at 420 eV, with one mean-value k-point in each supercell. In every functional the cell is held at r²SCAN's lattice, and the host's sites and the distances between them are r²SCAN's. At each charge r²SCAN relaxed many starts in the small cell (sites, bonds made or broken, spins and random moves), and the best of those in the main cell. HSE06 then relaxed the best few at the charges that might be stable, with further starts where a carrier might settle on one atom. In the main cell the lowest states' energies add r²SCAN's change from that k-point to a 2×2×2 mesh. Charged cells have Kumagai and Oba's correction (Phys. Rev. B 89, 195205), by our own code, with the static permittivity. Band edges are the perfect crystal's in the same functional, a hybrid's from a coarse mesh plus r²SCAN's change to a fine one, and they aren't shifted to the measured gap. A state's change to the 2×2×2 mesh is less sure where it holds a carrier weakly, since r²SCAN then leaves a level partly filled on that mesh. Some of the pair's states weren't run in the large cell. As a check of the size, r²SCAN's lowest structures were relaxed again in the large cell. There is no spin–orbit coupling, dispersion term or vibrational energy. Each run's spin is collinear and fixed. Open shells with no net spin were tried only on dangling bonds in a covalent crystal, or where some moments had turned over by themselves. Holes on separate anions were mostly tried only with parallel spins, so their net spin is undecided.", "known_error": "Against 60 measured levels of pairs, most of them in Si and none a deep one in an oxide, this method's HSE06 missed by 0.09 eV on average and by at most 0.42, so close levels or spins may be in the wrong order, and 14 of the 60 came out metastable or at or beyond a band's edge. Against 18 measured binding energies HSE06 missed by 0.21 eV on average and by at most 0.74, nearly always binding too strongly. Other functionals' values weren't checked against measurements. Levels in wide-gap oxides and nitrides are probably less sure, since they move with the share of exact exchange. The large cell moved about 95% of r²SCAN's levels and bindings by 0.09 eV or less, though it tends to move a layered host's further. Searching 61 defects again, with three times the random moves, found a lower state in HSE06 for 5 of them, by 0.2 to 0.5 eV, and at 7 of 183 stable charges.", "definitions": "The two parts are nearest neighbours of their kinds of site, and an interstitial lies beside its partner or on an atom beside it. A binding energy is the separate parts' energy less the pair's, so it's positive where they attract. At a fixed charge the parts share it in the cheapest way that their counted states allow, which may leave a hole (h⁺) or an electron (e⁻) to the crystal. At a given Fermi level each has its own stable charge, and electrons come and go at that level. A neutral defect is the lowest of its neutral state and its charged ones with their carriers given to the crystal, at the band's edge or self-trapped. Each charge has the lowest sites, shape and spin that were found for it, so a level may join states on unlike sites. Levels are thermodynamic. Stable charges, structures and unlabelled values are HSE06's. A level at or just beyond an edge is of a localised state, and may lie inside the real gap, above all where HSE06's is too narrow. Another functional's values are for the same charges, from its own valence band, and may lie outside its own gap. They're left out where no such state was obtained in it, or its lowest isn't counted. A state isn't counted if a carrier has over 30% of its weight spread on the far half of the atoms, so shallow, hydrogen-like levels are missing, and such a donor or acceptor shows as charged across the gap. Nor is one in which the host breaks down at an extreme charge, by joining its anions with more holes than the parts bring or by further atoms leaving their sites, though most that have a milder charge's shape do count, as do most pairs with v_O at +2. Such states weren't searched in full. A state's energy is its cell's less the perfect cell's, with its electrons exchanged at the valence band's top and no reservoir for its atoms. Its nearest atoms are in Å from its middle. An atom's moment is the spin in its share of the cell, which can be a neighbour's dangling bond's. A small v is a vacancy.", "notes_with_values_in_HSE06_unless_they_name_another_method": ["Some of these results are doubtful; see the notes after them."], "band_gap_eV": {"HSE06": 1.35, "r2SCAN": 0.96}, "binding_energies": {"at_fixed_charge": [{"reaction": "Ga_As(0) + Se_As(+1) → Ga_As–Se_As(+1)", "binding_eV": {"HSE06": 0.12, "r2SCAN": 0.13, "r2SCAN_in_the_large_cell": 0.14}}, {"reaction": "Ga_As(-1) + Se_As(+1) → Ga_As–Se_As(0)", "binding_eV": {"HSE06": 0.35, "r2SCAN": 0.35, "r2SCAN_in_the_large_cell": 0.34}}, {"reaction": "Ga_As(-2) + Se_As(+1) → Ga_As–Se_As(-1)", "binding_eV": {"HSE06": 0.59, "r2SCAN": 0.57, "r2SCAN_in_the_large_cell": 0.56}}], "by_fermi_level_in_HSE06": [{"fermi_level": "the valence band's top", "reaction": "Ga_As(+1) + Se_As(+1) + e⁻ → Ga_As–Se_As(+1)", "binding_eV": {"HSE06": -0.07}}, {"fermi_level": "mid-gap", "reaction": "Ga_As(-1) + Se_As(+1) + e⁻ → Ga_As–Se_As(-1)", "binding_eV": {"HSE06": 0.55}}, {"fermi_level": "the conduction band's bottom", "reaction": "Ga_As(-2) + Se_As(+1) → Ga_As–Se_As(-1)", "binding_eV": {"HSE06": 0.59}}], "between_neutral_defects_in_HSE06": {"binding_eV": {"HSE06": 1.27}, "with_their_carriers_in_the_crystal": ["Se_As(+1)"]}, "further_apart_in_r2SCAN": {"charge": -1, "about": "Some pairings beyond nearest neighbours, on the nearest pair's kinds of site, each relaxed once at its spin, with no search. A negative energy means that it's bound more strongly.", "pairings": [{"sites_apart_Å": 5.67, "energy_above_the_nearest_pair_eV": {"r2SCAN": 0.18}}]}}, "stable_charges_in_HSE06": [1, 0, -1], "charge_transition_levels": [{"transition": "(+1/0)", "above_valence_band_eV": {"HSE06": 0.21, "r2SCAN": 0.04, "r2SCAN_in_the_large_cell": 0.03}, "below_conduction_band_in_HSE06_eV": 1.14}, {"transition": "(0/-1)", "above_valence_band_eV": {"HSE06": 0.48, "r2SCAN": 0.3, "r2SCAN_in_the_large_cell": 0.32}, "below_conduction_band_in_HSE06_eV": 0.87}], "levels_at_or_just_beyond_an_edge_in_HSE06": [{"transition": "(+2/+1)", "above_valence_band_eV": {"HSE06": -0.09, "r2SCAN": -0.21}, "below_conduction_band_in_HSE06_eV": 1.44}], "parts_alone": {"Ga_As": {"stable_charges_in_HSE06": [1, 0, -1, -2], "charge_transition_levels": [{"transition": "(+1/0)", "above_valence_band_eV": {"HSE06": 0.2, "r2SCAN": 0.0, "r2SCAN_in_the_large_cell": 0.04}, "below_conduction_band_in_HSE06_eV": 1.15}, {"transition": "(0/-1)", "above_valence_band_eV": {"HSE06": 0.44, "r2SCAN": 0.26, "r2SCAN_in_the_large_cell": 0.23}, "below_conduction_band_in_HSE06_eV": 0.91}, {"transition": "(-1/-2)", "above_valence_band_eV": {"HSE06": 0.71, "r2SCAN": 0.53, "r2SCAN_in_the_large_cell": 0.54}, "below_conduction_band_in_HSE06_eV": 0.63}]}, "Se_As": {"stable_charges_in_HSE06": [1], "charge_transition_levels": []}}, "states": [{"method": "HSE06, with r²SCAN's change to the finer mesh in its energy", "charge": 3, "stable_for_fermi_levels_eV": null, "net_spin_μB": 0, "structure": "One Ga lies on a 4-fold site of As, with 4 Ga at 2.40 to 2.98 Å. One Se lies on a 4-fold site of As, with 4 Ga at 2.53 to 2.56 Å. Those two atoms are 3.86 Å apart.", "energy_eV": {"HSE06": 462.84}, "of_which_Kumagai_Oba_correction_eV": 0.622}, {"method": "HSE06, with r²SCAN's change to the finer mesh in its energy", "charge": 2, "stable_for_fermi_levels_eV": null, "net_spin_μB": 1, "structure": "One Ga lies 0.30 Å from a 4-fold site of As, with 4 Ga at 2.40 to 3.10 Å. One Se lies on a 4-fold site of As, with 4 Ga at 2.53 to 2.58 Å. Those two atoms are 3.82 Å apart. Its largest moments, in μB, are 0.22 on Ga, 0.12 on Ga and 0.12 on Ga.", "energy_eV": {"HSE06": 462.481}, "of_which_Kumagai_Oba_correction_eV": 0.279}, {"method": "HSE06, with r²SCAN's change to the finer mesh in its energy", "charge": 1, "stable_for_fermi_levels_eV": [0.0, 0.21], "net_spin_μB": 2, "structure": "One Ga lies on a 4-fold site of As, with 4 Ga at 2.40 to 2.53 Å. One Se lies on a 4-fold site of As, with 4 Ga at 2.52 to 2.58 Å. Those two atoms are 4.03 Å apart. Its largest moments, in μB, are 0.48 on Ga, 0.18 on Ga, 0.18 on Ga and 0.18 on Ga.", "energy_eV": {"HSE06": 462.387}, "of_which_Kumagai_Oba_correction_eV": 0.062, "nearest_atoms": ["Ga -1.42 1.42 -0.01", "Se 1.42 -1.42 0.01", "Ga -0.09 0.08 1.46", "Ga -0.06 2.95 -1.47", "Ga -2.95 0.06 -1.47", "Ga 2.88 -2.88 1.47", "Ga -2.92 2.92 1.39", "Ga -0.08 -2.85 -1.47", "Ga 2.85 0.08 -1.47"], "next_state_found": {"method": "HSE06, with r²SCAN's change to the finer mesh in its energy", "higher_by_eV": {"HSE06": 0.01}, "net_spin_μB": 0, "structure": "One Ga lies on a 4-fold site of As, with 4 Ga at 2.39 to 2.96 Å. One Se lies on a 4-fold site of As, with 4 Ga at 2.52 to 2.57 Å. Those two atoms are 4.09 Å apart."}}, {"method": "HSE06, with r²SCAN's change to the finer mesh in its energy", "charge": 0, "stable_for_fermi_levels_eV": [0.21, 0.48], "net_spin_μB": 1, "structure": "One Ga lies on a 4-fold site of As, with 4 Ga at 2.38 to 2.53 Å. One Se lies on a 4-fold site of As, with 4 Ga at 2.51 to 2.61 Å. Those two atoms are 4.08 Å apart. Its largest moments, in μB, are 0.23 on Ga and 0.22 on Ga.", "energy_eV": {"HSE06": 462.593}, "of_which_Kumagai_Oba_correction_eV": 0, "nearest_atoms": ["Ga -1.43 1.46 0.00", "Se 1.43 -1.46 0.00", "Ga -0.13 0.07 1.44", "Ga -0.07 2.77 -1.48", "Ga -2.90 2.75 1.38", "Ga 2.87 -2.91 1.46", "Ga -2.91 0.02 -1.45", "Ga -0.07 -2.89 -1.47", "Ga 2.85 0.05 -1.49"]}, {"method": "HSE06, with r²SCAN's change to the finer mesh in its energy", "charge": -1, "stable_for_fermi_levels_eV": [0.48, 1.35], "net_spin_μB": 0, "structure": "One Ga lies on a 4-fold site of As, with 4 Ga at 2.36 to 2.38 Å. One Se lies on a 4-fold site of As, with 4 Ga at 2.51 to 2.65 Å. Those two atoms are 4.08 Å apart.", "energy_eV": {"HSE06": 463.069}, "of_which_Kumagai_Oba_correction_eV": 0.097, "nearest_atoms": ["Ga -1.44 1.44 -0.03", "Se 1.44 -1.44 0.03", "Ga -2.82 0.04 -1.34", "Ga -0.04 2.82 -1.34", "Ga -0.13 0.13 1.45", "Ga -2.78 2.78 1.42", "Ga 2.88 -2.88 1.48", "Ga -0.06 -2.87 -1.45", "Ga 2.87 0.06 -1.46"]}], "search": {"charges_tried": [-3, -2, -1, 0, 1, 2, 3, 4, 5], "r2SCAN_relaxations_in_the_small_cell": 424, "r2SCAN_relaxations_in_the_main_cell": 41, "HSE06_relaxations": 10}, "host_crystal": {"lattice": "relaxed in r²SCAN", "primitive_cell_Å": ["2.8335 -2.8335 0.0000", "-2.8335 0.0000 -2.8333", "2.8335 2.8335 0.0000"], "atoms_Å": ["Ga 0.0000 0.0000 0.0000", "As 1.4167 -1.4167 -1.4167"], "static_permittivity_in_r2SCAN_xx_yy_zz": [13.6, 13.6, 13.6], "supercells": {"small": {"atoms": 64, "nearest_image_Å": 11.3}, "main": {"atoms": 216, "nearest_image_Å": 17.0, "matrix": [[3, 6, 3], [3, 0, 3], [3, 0, -3]], "k_point": [0.23, -0.23, -0.25]}, "large": {"atoms": 440, "nearest_image_Å": 23.7}}}, "notes_on_the_results": {"notes_with_values_in_HSE06_unless_they_name_another_method": ["Ga_As–Se_As(+1) has another spin within 0.1 eV, so its spin is undecided.", "Ga_As(+1) has another spin within 0.1 eV, so its spin is undecided.", "Ga_As(0) has another spin within 0.1 eV, so its spin is undecided."]}, "run_times": ["search of many r²SCAN relaxations, four at a time, in the small cell, 13 runs (64 atoms): 1,194 to 2,554 s each on 16 vCPUs (AMD EPYC).", "r²SCAN relaxation, in the main cell: 72 s on 32 vCPUs (AMD EPYC).", "r²SCAN relaxation, in the main cell, 42 runs: 7 to 21 s each on one H100.", "HSE06 band edges, in the primitive cell (2 atoms): 15 s on 32 vCPUs (AMD EPYC).", "r²SCAN band edges, in the primitive cell, 2 runs (2 atoms): 6 to 25 s each on 32 vCPUs (AMD EPYC).", "HSE06 relaxation, in the main cell, 11 runs: 16 to 90 s each on one H100.", "r²SCAN single point, in the main cell on 2×2×2 k-points: 273 s on 32 vCPUs (AMD EPYC).", "r²SCAN single point, in the main cell on 2×2×2 k-points, 22 runs: 11 to 27 s each on one H100.", "r²SCAN single point, in the main cell, 8 runs: 5 to 9 s each on one H100.", "r²SCAN relaxation, in the large cell, 5 runs: 14 to 47 s each on one H100."]}